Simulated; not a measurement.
{"formula": "Ag5As", "space_group": "Cmmm", "property": "plasma frequency and Fermi velocity", "method": {"name": "r²SCAN", "program": "The DFT code and BoltzTraP2 26.3.1", "known_error": "In our tests on 28 metals, its plasma frequencies missed the measured ones by 13% in the median and were mostly too high, most of all in the magnets Fe and FeSn, at 1.7 and 2.6 times the measured."}, "notes": ["BoltzTraP2 interpolated the bands from 847 irreducible k-points. The sums over the Fermi surface are at 300 K, without spin–orbit coupling. The plasma frequency is Drude's, unscreened. All electrons are taken to have one mean free path λ, which isn't calculated. Correlations that make electrons heavier are left out."], "values": {"plasma_frequency_eV": 5.56, "rms_fermi_velocity_1e5_m_per_s": 8.88, "resistivity_times_mean_free_path_1e-16_ohm_m2": 14.7, "lowest_plasma_frequency_eV": 5.14, "highest_plasma_frequency_eV": 5.89, "resistivity_times_mean_free_path_along_best_axis_1e-16_ohm_m2": 13.1, "resistivity_times_mean_free_path_along_worst_axis_1e-16_ohm_m2": 16.5}, "structure": {"cell": {"a": 4.086, "b": 12.604, "c": 4.088}, "sites": [["Ag", "2a", 0, 0, 0], ["Ag", "4i", 0, 0.3315, 0], ["Ag", "4j", 0, 0.1675, 0.5], ["As", "2c", 0.5, 0, 0.5]], "relaxed_in": "r²SCAN", "starting_structure": "a calculated one from the Alexandria database"}, "ground_state": {"method": "r²SCAN", "program": "dft", "energy_above_hull_meV_per_atom": 62, "magnetic_order": "none"}, "notes_on_the_results": {"notes": ["The plasma frequency is 5.89 eV along a, 5.60 along b and 5.14 along c, with a root mean square of 5.56. On their own k-mesh, these sums have 0.26 states per eV and atom at the Fermi level.", "The resistivity times λ is 13.1 × 10⁻¹⁶ Ω m² along a, 14.9 along b and 16.5 along c, with a harmonic mean of 14.7."]}, "run_times": {"this_property": ["r²SCAN single point with band energies (6 atoms, 400 k-points, bands at 132 k-points): 16 s on 4 vCPUs (AMD EPYC).", "r²SCAN single point with band energies, 4 runs (6 atoms, 400 k-points): from 8 s (bands at 335 k-points) to 14 s (bands at 847 k-points) on 16 vCPUs, summing to 41 s.", "BoltzTraP2, band interpolation and Boltzmann transport, 3 runs (6 atoms, 4 bands): from 8 s (132 irreducible k-points) to 13 s (335 irreducible k-points) on 4 vCPUs (AMD EPYC), summing to 33 s.", "Together these used 14 vCPU-minutes."]}}